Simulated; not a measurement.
{"formula": "PtTiO4", "space_group": "I4_1md", "property": "electronic permittivity and Born charges", "method": {"name": "HSE06 perturbation theory, with the ions held, on the structure from r²SCAN", "program": "dft", "known_error": "In our tests of HSE06 on 19 crystals without moments, the electronic permittivity was typically 2% from the measured one, and at worst 35% too low."}, "notes": ["The indices and the reflectance, at normal incidence, hold well below the gap and above the vibrations, and the polarisability is by Clausius and Mossotti's relation. A single permittivity is a mean over directions, and the single index and the reflectance follow from the mean electronic permittivity. The principal indices are listed lowest first, and the birefringence is their spread.", "Tensors have x along a and y in the plane of a and b, and a Born tensor is that of the atom at its site's listed position, with a row for each direction of the field. An element's sites are numbered in the structure's order.", "The structure's stability wasn't tested in HSE06.", "The values leave out spin–orbit coupling."], "caution": "Some of these results are doubtful; see the notes after them.", "values": {"electronic_permittivity": 6.92, "refractive_index": 2.63, "principal_refractive_indices": [2.547, 2.547, 2.791], "birefringence": 0.244, "reflectance_below_the_gap": 0.202, "electronic_polarisability_Å3_per_formula_unit": 10.2, "electronic_permittivity_tensor": [[6.49, 0, 0], [0, 6.49, 0], [0, 0, 7.79]], "born_charges_e": [{"site": "Pt", "mean": 3.07, "tensor": [[1.91, 0, 0], [0, 3.93, 0], [0, 0, 3.37]]}, {"site": "Ti", "mean": 6.63, "tensor": [[5.16, 0, 0], [0, 6.87, 0], [0, 0, 7.87]]}, {"site": "O1", "mean": -2.66, "tensor": [[-0.9, 0, 0], [0, -3.93, -0.22], [0, -0.13, -3.15]]}, {"site": "O2", "mean": -2.19, "tensor": [[-0.79, 0, 0], [0, -3.31, 0.37], [0, 0.13, -2.47]]}]}, "structure": {"cell": {"a": 6.497, "c": 6.086}, "sites": [["Pt", "4a", 0, 0, 0], ["Ti", "4a", 0, 0, 0.4932], ["O", "8b", 0, 0.3052, 0.5048], ["O", "8b", 0, 0.3063, 0.9893]], "relaxed_in": "r²SCAN", "starting_structure": "a calculated one from the Alexandria database"}, "ground_state": {"method": "r²SCAN", "program": "dft", "energy_above_hull_meV_per_atom": 18, "magnetic_order": "none"}, "notes_on_the_results": {"notes": ["Where the gap without exact exchange is narrow or closed, as it is here, HSE06's electronic permittivity can be far off.", "The remaining notes are on the crystal's structure and ground state.", "In our tests on compounds of Rh, Ir, Pd, Pt or Au with oxygen or a halogen, so narrow a gap in r²SCAN was typically 45 to 65% narrower than HSE06's, which may itself be too wide."]}, "run_times": {"this_property": ["HSE06 single point (12 atoms, 4×4×4 k-mesh): 14 s on 16 vCPUs (AMD EPYC).", "HSE06 DFPT permittivity and Born charges with their ground state (12 atoms, 4×4×4 k-mesh, further k-points of its own for the field's response): 68 s on 16 vCPUs (Intel Xeon).", "Together these used 22 vCPU-minutes."]}}